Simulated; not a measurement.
{"formula": "CsSmMnSe3", "space_group": "Cmcm", "property": "infrared spectrum", "method": {"name": "r²SCAN+rVV10, from the harmonic vibrations at Γ and the Born charges, with those charges from Berry phases, and with the electronic permittivity in HSE06", "program": "our DFT code", "known_error": "In our tests of r²SCAN on 200 measured infrared and Raman lines of 41 crystals, half of the frequencies were within 1.6% and nine in ten within 7%, soft ones worst, but no intensity was compared with a measurement; none of those tests used our PAW files with 4f in the core or was on a magnet."}, "notes": ["By symmetry, the optical modes are 5Ag + 4B1g + B2g + 5B3g, seen in Raman spectra alone; 6B1u + 6B2u + 4B3u, seen in infrared spectra alone; and 2Au, seen in neither.", "Only a few kinds of bond are examined in naming a mode's motion, so it may also stretch others.", "The magnetic order has less symmetry than the atoms, and the modes are averaged over its domains, so any splitting that it causes is left out.", "The lines are at their harmonic, transverse frequencies. Stability away from Γ wasn't calculated. Intensities are areas, averaged over directions and for a mole of the formula as it's written. A relative one has the largest as 100, and is null where symmetry forbids the line. Brackets give the direction of the field that is absorbed. Only the main shares of the kinetic energy are given.", "The remaining notes are on the crystal's structure and ground state.", "Sm is calculated as trivalent, with its 4f electrons held in the core, so their moment and levels are left out. Its PAW file is pslibrary's, regenerated with an added f projector that was set by agreement with VASP.", "Sm's empty 4f level may really lie below the conduction band, and narrow the gap.", "Without a U, the gap in r²SCAN+rVV10 of a compound with moments on an open d shell can be several times too narrow.", "r²SCAN+rVV10 can choose the wrong magnetic order, or give one to a crystal that really has none."], "caution": "Some of these results are doubtful; see the notes after them.", "structure": {"cell": {"a": 4.231, "b": 15.733, "c": 11.189}, "sites": [["Cs", "4c", 0, 0.2606, 0.25], ["Sm", "4a", 0, 0, 0], ["Mn", "4c", 0, 0.5403, 0.25], ["Se", "4c", 0, 0.947, 0.25], ["Se", "8f", 0, 0.3786, 0.5593]], "relaxed_in": "r²SCAN+rVV10", "starting_structure": "a measured one from the Crystallography Open Database"}, "values": {"infrared_active_lines": 16, "strongest_line_cm-1": 126, "its_intensity_km_per_mol": 303, "total_intensity_km_per_mol": 1007, "highest_polar_longitudinal_frequency_cm-1": 263, "lines": [{"frequency_cm-1": 35, "symmetry": "B1u (∥ c)", "relative_intensity": 0, "raman_active": false, "kinetic_energy": "Cs 39%, Sm 32%, Se 27%"}, {"frequency_cm-1": 47, "symmetry": "B1g", "relative_intensity": null, "raman_active": true, "kinetic_energy": "Cs 90%"}, {"frequency_cm-1": 47, "symmetry": "B3g", "relative_intensity": null, "raman_active": true, "kinetic_energy": "Cs 98%"}, {"frequency_cm-1": 48, "symmetry": "Ag", "relative_intensity": null, "raman_active": true, "kinetic_energy": "Cs 49%, Se 32%, Mn 19%"}, {"frequency_cm-1": 56, "symmetry": "Au", "relative_intensity": null, "raman_active": false, "kinetic_energy": "Sm 57%, Se 43%"}, {"frequency_cm-1": 57, "symmetry": "B1u (∥ c)", "relative_intensity": 4, "raman_active": false, "kinetic_energy": "Cs 38%, Sm 30%, Se 30%"}, {"frequency_cm-1": 57, "symmetry": "B3u (∥ a)", "relative_intensity": 0, "raman_active": false, "kinetic_energy": "Cs 75%"}, {"frequency_cm-1": 74, "symmetry": "B2u (∥ b)", "relative_intensity": 4, "raman_active": false, "kinetic_energy": "Cs 35%, Se 30%, Sm 27%"}, {"frequency_cm-1": 81, "symmetry": "Ag", "relative_intensity": null, "raman_active": true, "kinetic_energy": "Cs 50%, Se 34%, Mn 16%"}, {"frequency_cm-1": 82, "symmetry": "B1g", "relative_intensity": null, "raman_active": true, "kinetic_energy": "Se 53%, Mn 38%"}, {"frequency_cm-1": 82, "symmetry": "B2u (∥ b)", "relative_intensity": 9, "raman_active": false, "kinetic_energy": "Cs 41%, Se 38%, Mn 18%"}, {"frequency_cm-1": 84, "symmetry": "B3g", "relative_intensity": null, "raman_active": true, "kinetic_energy": "Se 71%, Mn 28%"}, {"frequency_cm-1": 93, "symmetry": "B3u (∥ a)", "relative_intensity": 4, "raman_active": false, "kinetic_energy": "Se 50%, Mn 30%, Sm 19%"}, {"frequency_cm-1": 105, "symmetry": "B1u (∥ c)", "relative_intensity": 22, "raman_active": false, "kinetic_energy": "Se 50%, Sm 37%"}, {"frequency_cm-1": 118, "symmetry": "B2u (∥ b)", "relative_intensity": 2, "raman_active": false, "kinetic_energy": "Sm 76%"}, {"frequency_cm-1": 124, "symmetry": "B2g", "relative_intensity": null, "raman_active": true, "kinetic_energy": "Se 100%"}, {"frequency_cm-1": 125, "symmetry": "Au", "relative_intensity": null, "raman_active": false, "kinetic_energy": "Se 57%, Sm 43%"}, {"frequency_cm-1": 126, "symmetry": "B3u (∥ a)", "relative_intensity": 100, "raman_active": false, "kinetic_energy": "Se 59%, Sm 40%"}, {"frequency_cm-1": 126, "symmetry": "B1g", "relative_intensity": null, "raman_active": true, "kinetic_energy": "Se 98%"}, {"frequency_cm-1": 142, "symmetry": "B3g", "relative_intensity": null, "raman_active": true, "kinetic_energy": "Se 98%"}, {"frequency_cm-1": 146, "symmetry": "B1u (∥ c)", "relative_intensity": 42, "raman_active": false, "kinetic_energy": "Se 47%, Sm 47%"}, {"frequency_cm-1": 147, "symmetry": "Ag", "relative_intensity": null, "raman_active": true, "kinetic_energy": "Se 99%"}, {"frequency_cm-1": 152, "symmetry": "B2u (∥ b)", "relative_intensity": 0, "raman_active": false, "kinetic_energy": "Se 96%"}, {"frequency_cm-1": 159, "symmetry": "Ag", "relative_intensity": null, "raman_active": true, "kinetic_energy": "Se 93%"}, {"frequency_cm-1": 167, "symmetry": "B1u (∥ c)", "relative_intensity": 60, "raman_active": false, "kinetic_energy": "Se 76%, Sm 23%"}, {"frequency_cm-1": 170, "symmetry": "B2u (∥ b)", "relative_intensity": 15, "raman_active": false, "kinetic_energy": "Sm 57%, Se 43%"}, {"frequency_cm-1": 179, "symmetry": "B3g", "relative_intensity": null, "raman_active": true, "kinetic_energy": "Se 100%"}, {"frequency_cm-1": 192, "symmetry": "B1g", "relative_intensity": null, "raman_active": true, "kinetic_energy": "Mn 58%, Se 42%", "motion": "stretches Mn–Se"}, {"frequency_cm-1": 193, "symmetry": "B3u (∥ a)", "relative_intensity": 33, "raman_active": false, "kinetic_energy": "Mn 59%, Se 41%", "motion": "stretches Mn–Se"}, {"frequency_cm-1": 212, "symmetry": "Ag", "relative_intensity": null, "raman_active": true, "kinetic_energy": "Mn 59%, Se 41%", "motion": "stretches Mn–Se"}, {"frequency_cm-1": 229, "symmetry": "B2u (∥ b)", "relative_intensity": 14, "raman_active": false, "kinetic_energy": "Mn 52%, Se 40%", "motion": "stretches Mn–Se"}, {"frequency_cm-1": 251, "symmetry": "B1u (∥ c)", "relative_intensity": 24, "raman_active": false, "kinetic_energy": "Mn 67%, Se 29%", "motion": "stretches Mn–Se"}, {"frequency_cm-1": 255, "symmetry": "B3g", "relative_intensity": null, "raman_active": true, "kinetic_energy": "Mn 70%, Se 30%", "motion": "stretches Mn–Se"}]}, "ground_state": {"method": "r²SCAN+rVV10", "program": "our DFT code", "energy_above_hull_meV_per_atom": 0, "magnetic_order_without_4f_moments": "antiferromagnetic"}, "notes_on_the_results": {"notes": ["The field's k-mesh was a little too coarse. So HSE06's response is corrected by half of the change that PBEsol+U shows from that mesh to a converged one, since HSE06's electronic permittivity changed by about that share in our tests. Uncorrected, the mean electronic permittivity is 4.85. In our tests HSE06's electronic permittivity was 5% below the measured one in MnO, and 7 to 25% below PBEsol+U's in four oxides.", "The Born charges, as means over directions and each element's atoms, are 1.40 for Cs, 3.66 for Sm, 1.38 for Mn and −2.15 for Se. A line's dipole needn't follow from the mean Born charges, since their principal values run from 1.11 to 1.85 for Cs, from 1.68 to 4.71 for Sm, from 0.68 to 1.81 for Mn and from −3.10 to −1.08 for Se."]}, "run_times": {"this_property": ["Our DFT code, r²SCAN+rVV10 finite-difference Γ-point phonons with their ground state (24 atoms, 24 k-points, spin-polarised): 67 min on 16 vCPUs (AMD EPYC).", "Our DFT code, r²SCAN+rVV10 single point with Berry-phase polarisation, 22 runs (24 atoms, 48 k-points, spin-polarised): 59 s to 4.3 min each on 16 vCPUs, summing to 40 min.", "Our DFT code, HSE06 single point (24 atoms, 8 k-points, spin-polarised): 13 min on 16 vCPUs (AMD EPYC).", "Our DFT code, HSE06 DFPT permittivity and Born charges with their ground state (24 atoms, 8 k-points, spin-polarised): 68 min on 32 vCPUs (AMD EPYC).", "Our DFT code, PBEsol+U single point (24 atoms, 12 k-points, spin-polarised): 52 s on 4 vCPUs (AMD EPYC).", "Our DFT code, PBEsol+U single point (24 atoms, 60 k-points, spin-polarised): 48 s on 16 vCPUs (AMD EPYC).", "Our DFT code, PBEsol+U single point with band energies, 2 runs (24 atoms, 60 k-points, spin-polarised): 82 s (bands at 51 k-points) and 1.8 min (bands at 35 k-points) on 16 vCPUs.", "Our DFT code, PBEsol+U DFPT permittivity and Born charges with their ground state (24 atoms, 8 k-points, spin-polarised): 6.0 min on 16 vCPUs (Intel Xeon).", "Our DFT code, PBEsol+U DFPT permittivity and Born charges with their ground state (24 atoms, 24 k-points, 192-point k-mesh for the field's response in a reduced basis, spin-polarised): 16 min on 32 vCPUs (Intel Xeon).", "Together these used 79 vCPU-hours."]}}